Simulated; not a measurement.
{"material": "amorphous Si₆₅N₂₅H₁₀ at 2.596 g/cm³", "nominal_atomic_percent": {"H": 10.0, "N": 25.0, "Si": 65.0}, "how_its_cells_were_made": "Learned potentials (NEPs) cooled 6 melts of about 108 atoms (starting temperature 3200 to 3500 K) at 7 to 7.7 K/ps, at the stated density. Of several coolings of each, the amorphous one of lowest energy was annealed by the learned potential PET-MAD. The amorphous ones were 6 from NEP89. VASP, in r²SCAN+rVV10 without spin, then relaxed each glass's atoms at 0 K. Springs hindered gas molecules from forming while it was hot. The density is an input. So fast a quench leaves far more dangling bonds than a real film has, and the composition may really crystallise or unmix.", "cell": "Number 1 of 6. One cell's values scatter about the glass's.", "atoms_in_the_cell": {"H": 11, "N": 27, "Si": 70}, "structure": {"method": "A learned potential's quench, last relaxed in r²SCAN+rVV10 by our DFT code.", "cubic_cell_side_angstrom": 11.464, "positions_angstrom": {"H": [[0.79, 10.2, 8.57], [0.35, 10.08, 6.22], [5.81, 4.22, 4.15], [1.33, 7.54, 9.79], [10.07, 10.03, 8.14], [4.9, 3.0, 2.69], [5.49, 2.46, 7.96], [8.72, 3.6, 6.53], [6.5, 11.06, 1.35], [3.56, 8.1, 4.18], [1.27, 10.81, 10.8]], "N": [[1.99, 2.56, 9.61], [0.74, 3.55, 0.3], [3.78, 4.25, 7.94], [10.95, 7.8, 7.08], [3.93, 6.95, 8.71], [6.62, 3.65, 1.07], [1.06, 8.12, 4.65], [9.46, 4.24, 0.55], [8.04, 8.6, 7.05], [11.05, 5.66, 10.24], [7.71, 3.21, 10.06], [10.46, 2.97, 9.64], [9.58, 5.54, 7.89], [9.32, 7.88, 9.37], [3.12, 6.4, 6.07], [2.5, 5.2, 10.31], [4.01, 2.37, 4.65], [5.36, 4.89, 10.25], [10.1, 10.94, 10.94], [3.76, 3.16, 0.26], [6.76, 4.72, 7.88], [8.01, 5.91, 10.18], [8.6, 1.63, 0.79], [1.1, 5.63, 7.92], [2.33, 8.76, 7.11], [6.37, 7.95, 9.12], [5.16, 8.37, 6.57]], "Si": [[8.02, 9.21, 5.4], [8.0, 7.28, 2.14], [3.51, 11.23, 1.73], [4.79, 8.05, 0.73], [9.97, 9.58, 0.6], [0.8, 9.57, 3.35], [5.1, 4.35, 0.45], [9.14, 7.75, 4.1], [9.84, 1.46, 2.02], [0.4, 6.39, 1.84], [8.67, 0.5, 10.87], [9.27, 4.62, 3.83], [8.9, 2.19, 9.29], [0.66, 1.85, 6.9], [4.49, 6.07, 1.89], [6.45, 8.87, 7.69], [7.68, 8.86, 0.53], [2.6, 7.02, 4.53], [2.44, 5.44, 2.81], [1.16, 6.08, 9.6], [8.24, 4.95, 6.95], [2.23, 10.16, 8.17], [7.73, 7.64, 10.1], [9.6, 8.63, 7.87], [1.36, 3.57, 5.53], [10.79, 4.1, 10.92], [8.1, 1.03, 7.38], [3.43, 2.27, 8.67], [5.44, 3.78, 7.25], [8.09, 3.22, 0.3], [7.47, 1.6, 5.2], [1.99, 1.38, 2.41], [2.88, 9.37, 0.51], [0.15, 0.3, 10.72], [10.18, 10.63, 2.7], [2.42, 5.03, 6.91], [2.68, 0.73, 7.12], [6.55, 11.11, 8.48], [6.73, 10.77, 10.91], [4.8, 8.01, 9.86], [0.37, 1.94, 0.97], [9.47, 11.01, 6.18], [3.95, 5.37, 9.36], [4.46, 1.48, 0.43], [7.79, 5.98, 4.92], [6.11, 6.77, 3.49], [5.72, 8.71, 4.89], [2.7, 3.16, 3.72], [0.72, 8.63, 1.15], [11.15, 5.02, 5.09], [8.29, 11.05, 4.0], [11.04, 6.03, 7.1], [2.27, 3.61, 10.97], [9.57, 6.18, 9.48], [11.29, 6.98, 3.98], [0.79, 8.69, 6.35], [3.68, 7.66, 7.14], [5.97, 2.27, 1.96], [3.69, 10.06, 9.91], [1.37, 0.15, 4.21], [9.35, 2.38, 4.07], [10.91, 1.02, 5.19], [0.38, 2.0, 9.16], [5.55, 3.05, 5.02], [9.63, 5.52, 1.72], [4.86, 0.63, 9.8], [6.96, 4.7, 9.6], [4.72, 10.62, 3.77], [6.52, 0.18, 2.78], [3.56, 0.7, 5.04]]}}, "density": {"method": "It's an input.", "g_per_cm3": 2.6}, "pressure": {"method": "The static pressure at that density, in r²SCAN+rVV10 by our DFT code.", "known_error": "It was within 1.5 GPa of VASP's in 19 films. It depends on the quench, and isn't a prediction of a deposited film's stress.", "gpa": 3.3}, "thermal_conductivity": {"method": "Calculated by the harmonic theory of Allen and Feldman, in r²SCAN+rVV10 without spin, by our plane-wave PAW DFT code. That relaxed the cell's atoms again at its volume, to 0.003 eV/Å, and found its force constants by perturbation theory, at 500 eV and the k-point (¼, ¼, ¼). They were interpolated to 4×4×4 wavevectors, with the long-ranged forces of the Born charges. A mode's diffusivity sums its couplings to the others by the heat flux, and we gave that sum's delta function a Gaussian's standard deviation of 1.4 meV, which is four spacings of the lower half of the modes. The modes have Bose–Einstein statistics, and the structure is frozen at every temperature. Anharmonicity, the long free paths of sound waves, any electrons' heat and a film's interfaces are left out.", "known_error": "It failed its check, and can read far too low. For 17 films of silicon nitride, silicon and carbon at room temperature, it gave a median 0.7 of the measured value, and 0.4 to 1.0 for eight in ten. It told them apart no better than one constant does. Hydrogenated silicon came out at a third of the measured value, and a bulk diamond-like carbon at under a tenth. Three carbon films read 0.8 to 1.5 at room temperature, and 0.4 to 0.9 at 100 K.", "cautions": ["Some of these results are doubtful; see the notes after them."], "at_300_k_w_per_m_k": 0.786, "along_x_y_and_z_at_300_k_w_per_m_k": [0.952, 0.675, 0.733], "by_temperature_w_per_m_k": {"100 K": 0.398, "150 K": 0.561, "200 K": 0.668, "250 K": 0.738, "300 K": 0.786, "400 K": 0.845, "500 K": 0.877, "600 K": 0.897}, "notes_on_the_results": {"cautions": ["In this cell, halving or doubling the Gaussian changes the value at 100 K by 12%."]}}, "dielectric_response": {"method": "Perturbation theory in r²SCAN+rVV10 by our DFT code, on a shifted 2×2×2 mesh, with the ions' part from the harmonic modes at Γ. One soft mode can dominate that part in a cell.", "known_error": "These weren't checked against measurements, and defect levels in a quenched cell's gap can inflate them. In 16 cells the electronic constant was a median 7% above that of a method in VASP, and the static one 11%.", "electronic_dielectric_constant": 12.7, "static_dielectric_constant": 16.8, "mean_born_charges_e": {"H": -0.6, "N": -3.23, "Si": 1.34}}, "run_times": ["r²SCAN+rVV10 relaxation, perturbation theory with a field and Allen–Feldman sums in our DFT code (108 atoms): 796 s on 16 vCPUs (AMD EPYC)."]}